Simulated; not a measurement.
{"formula": "ZrNbAg2Ge4", "space_group": "P4mm", "property": "optical response and colour of a metal", "method": {"name": "r²SCAN", "program": "dft", "known_error": "In our tests on 21 metals, its reflectance near 633 nm missed the measured one by 4 percentage points in the median, but by 19 to 28 in copper, TiN and AuAl₂, and in an earlier test by 38 in VN."}, "notes": ["The spectrum is that of independent particles, without local fields or spin–orbit coupling. The free electrons' damping isn't calculated, but taken as 0.1 eV. The transitions between bands are smeared by 0.1 eV, and their lifetimes, which would smooth peaks and dips, are left out.", "A reflectance is a flat surface's at normal incidence, and the colour is that of its mirror reflection in daylight. They and ε are means over polarisations. The film is free-standing and has that mean ε, and the sunlight is AM1.5G. The sphere is far smaller than the wavelength, and a value for a range is a mean over photon energy.", "r²SCAN puts the filled d bands of Ag too high, so any transitions from them begin too low, in a true metal by some tenths of an eV.", "The lowest plasmon is taken as the first energy at which ε₁ rises through zero with an ε₂ under 2, or under 5 if that zero is sharp. The strongest peak of energy loss can lie far higher. Over 8 eV ε₁ often grazes zero, so the plasmon can be many eV wide, and another zero could have counted. Its energy hasn't been tested against measurement."], "values": {"unscreened_plasma_energy_of_free_electrons_eV": 3.16, "least_unscreened_plasma_energy_over_polarisations_eV": 2.12, "polarisation_of_plasmon_and_onset": "across c", "lowest_plasmon_eV": 16.73, "interband_onset_eV": null, "reflectance_percent": {"450 nm": 54, "550 nm": 59, "633 nm": 59, "650 nm": 60}, "permittivity_at_633_nm": {"ε1": 2.0, "ε2": 31}, "interband_ε2": {"0.5 eV": 21, "0.75 eV": 36, "1 eV": 38, "1.25 eV": 40, "1.5 eV": 34, "2 eV": 31, "3 eV": 15, "5 eV": 13}, "colour_CIELAB": {"L*": 81, "a*": 1, "b*": 4, "C*": 5}, "sunlight_absorbed_by_an_opaque_piece_percent": 42, "daylight_through_a_10_nm_film_percent": 17, "width_of_hyperbolic_range_eV": 0.0, "absorption_of_a_small_sphere_in_water_um2_per_um3": {"400 to 700 nm": 12, "700 to 1350 nm": 3.1}, "mean_interband_ε2_from_800_to_2500_nm": 35}, "structure": {"cell": {"a": 3.794, "c": 9.682}, "sites": [["Zr", "1a", 0, 0, 0], ["Nb", "1b", 0.5, 0.5, 0.4354], ["Ag", "2c", 0.5, 0, 0.7162], ["Ge", "1a", 0, 0, 0.5121], ["Ge", "1b", 0.5, 0.5, 0.9224], ["Ge", "2c", 0.5, 0, 0.2256]], "relaxed_in": "r²SCAN", "starting_structure": "a calculated one from the Open Quantum Materials Database"}, "ground_state": {"method": "r²SCAN", "program": "dft", "energy_above_hull_meV_per_atom": 104, "magnetic_order": "none"}, "notes_on_the_results": {"notes": ["The free electrons' plasma energy is 3.16 eV (3.6 across c and 2.1 along c). The plasmon is given for light polarised across c, where the crystal conducts best. That polarisation's ε₁ first rises through zero at 0.49 eV, but with an ε₂ of 32 that is too damped to count as a plasmon. The lowest zero that is sharp, or has little loss, is the plasmon at 16.73 eV.", "Up to 8 eV, the mean ε₂ of the transitions between bands has a local peak of 41 at 1.2 eV. For light polarised across c, the ε₂ of the transitions between bands is already over 1 at 0.3 eV, the lowest energy that is looked at, so no onset is given. A clear window, in which it stays under 1 just above the plasmon, is looked for only where the plasmon lies under 5 eV.", "At 633 nm, depending on the polarisation, it reflects 58% across c and 62% along c, a contrast of 4 points.", "The absorption of a small sphere of it in water has no strong, clear peak between 0.5 and 5 eV, but rises to 43 μm² per μm³ by 5 eV. The sphere's plasmon needs ε₁ near −3.5 and a small ε₂.", "From 3.28 eV to 4.04 eV, ε₁ is negative for one polarisation and positive for another, and that is the widest of several such stretches. But to count as hyperbolic it has to be larger in size than ε₂ in both, and no such range is 0.05 eV wide. Within that stretch it comes nearest at 3.90 eV, where ε is 1.6 + 16i across c and −1.3 + 14i along c."]}, "run_times": {"this_property": ["r²SCAN single point with independent-particle optics (8 atoms, 384 k-points, 192-point k-mesh for the optics, 112 bands, k·p interpolation between the k-points): 42 s on 4 vCPUs (AMD EPYC)."]}}